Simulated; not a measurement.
{"formula": "Fe2PdPt4Cu", "space_group": "P4mm", "property": "magnetocrystalline anisotropy and orbital moments", "method": {"name": "r²SCAN with spin–orbit coupling, in the projected form, by second variation, summed by tetrahedra", "program": "dft", "known_error": "On 20 ferromagnetic metals in our tests, given their measured structures and orders, it had the measured easy direction for 16 and the anisotropy constant within a factor of two for 10, but another order can reverse its sign. r²SCAN has no unique form for spins that can tilt. On 60 random magnets with small cells, in the DFT code but with smearing, older PAW data and coarser k-meshes, the spin–orbit part in its multicollinear form, which we trust less, differed from the projected form's by a median of 21%, and had the other sign for 6. In the projected form, second variation came within 10% of self-consistent runs for 56 of the 58 of those that had both."}, "notes": ["The anisotropy field is 2K/M, the magnetic hardness is √(K/μ₀M²), and the bound on the energy product is for a coercivity as large as that field.", "With so heavy an element, second variation can be a third off a self-consistent result.", "The anisotropy is for 0 K, and includes the dipolar energy. We haven't tested the orbital moments against measurements.", "An element's sites are numbered as they come in the structure.", "The remaining notes are on the crystal's structure and ground state.", "r²SCAN puts the magnetic metals Cr, Fe and Co too low in energy beside many of their compounds, so one that has been made can seem unstable, most of all where that element is among its competing phases.", "r²SCAN can give a metal moments that are too large, or that the real one lacks, and can choose the wrong order."], "caution": "The crystal's structure or ground state is in some doubt; see the notes after the results.", "values": {"anisotropy_constant_MJ_per_m3": 5.42, "anisotropy_energy_meV_per_magnetic_atom": 1.9, "easy_axis": "c", "direction_is_clear_of_the_k_point_error": true, "anisotropy_field_T": 17, "magnetic_hardness_parameter": 3.24, "bound_on_the_energy_product_kJ_per_m3": 129, "spin_magnetisation_T": 0.8, "orbital_moments_μB": {"spins along c": {"Fe1": 0.06, "Fe2": 0.063, "Pd": 0.018, "Pt1": 0.08, "Pt2": 0.062, "Pt3": 0.023, "Pt4": 0.053, "Cu": -0.002}, "spins along a": {"Fe1": 0.06, "Fe2": 0.064, "Pd": -0.001, "Pt1": 0.085, "Pt2": 0.092, "Pt3": 0.041, "Pt4": 0.074, "Cu": -0.01}}}, "structure": {"cell": {"a": 2.742, "c": 15.006}, "sites": [["Fe", "1a", 0, 0, 0], ["Fe", "1a", 0, 0, 0.2481], ["Pd", "1a", 0, 0, 0.5049], ["Pt", "1b", 0.5, 0.5, 0.124], ["Pt", "1b", 0.5, 0.5, 0.3676], ["Pt", "1b", 0.5, 0.5, 0.6396], ["Pt", "1b", 0.5, 0.5, 0.8798], ["Cu", "1a", 0, 0, 0.7576]], "relaxed_in": "r²SCAN", "starting_structure": "a calculated one, made by putting other elements into a structure from the Materials Project or the Crystallography Open Database and relaxing it with the learned potential PET-OMat"}, "ground_state": {"method": "r²SCAN", "program": "dft", "energy_above_hull_meV_per_atom": 49, "magnetic_order": "ferromagnetic", "kind_of_order_is_decided_in_this_method": false}, "notes_on_the_results": {"notes": ["Spin–orbit coupling is added to the collinear state by second variation. In r²SCAN the spin moments within atomic spheres are Fe1 3.33, Fe2 3.33, Pd 0.15, Pt1 0.42, Pt2 0.37, Pt3 0.08, Pt4 0.30, Cu 0.04 μB. The magnetic atoms are taken to be those of Fe1 and Fe2.", "The easy axis is c. Spins at right angles to it, along a, cost 1.91 meV per magnetic atom more, so K = 5.42 MJ/m³, to within about 0.27 from the k-points and how they are summed.", "In meV per magnetic atom, the energy along a less that along c is made of +1.92 from spin–orbit coupling in second variation with smearing, +0.10 from removing the smearing and −0.11 from the dipolar fields between the atoms (without a sample's shape). Half the change in each element's spin–orbit energy is Fe −0.53, Pd −0.23, Pt +2.46, Cu +0.02. That splits what two elements cause together equally between them, and would add up to the first part if second order were exact.", "Orbital moments are means over a site's atoms, projected on orthogonalised (Löwdin) atomic orbitals, in second variation, and positive where parallel to the atom's spin.", "The dipolar part is summed over the spin density of the run without spin–orbit coupling. It leaves out each atom's field on itself, taking an atom to be all the points that lie nearest to it.", "In its projected form, r²SCAN sees the spin density only along the direction that is being tested, so a tilt of the spins away from that direction has no exchange field.", "The finest k-mesh has 10,800 points. The directions' energies are summed on it by tetrahedra, which have no smearing but converge more slowly with the k-mesh. The density, the spin and orbital moments and the elements' shares have a Gaussian smearing of 0.1 eV. The PAW data and the cutoff, of 627 eV, are the defaults of the DFT code.", "The remaining notes are on the crystal's structure and ground state.", "The magnetic order is undecided, since the lowest states are too close to rank with confidence."]}, "run_times": {"this_property": ["r²SCAN single point (8 atoms, 400 k-points, spin-polarised): 1.7 min on 4 vCPUs (Intel Xeon).", "NumPy and SciPy, dipolar sum over the spin density: 8 s on 4 vCPUs (Intel Xeon).", "r²SCAN single point with force-theorem magnetic anisotropy, continued from the converged state, 2 runs (8 atoms, 400 k-points, spin-polarised): 11 min (3,200-point k-mesh for the non-self-consistent bands) and 24 min (10,800-point k-mesh for the non-self-consistent bands) on 4 vCPUs (Intel Xeon).", "Together these used 2.5 vCPU-hours."]}}